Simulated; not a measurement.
{"formula": "ZnCo2O4", "space_group": "Fd-3m", "property": "the optical frequencies, with the atoms that move in each", "method": {"name": "lattice dynamics at Γ, starting from the crystal as relaxed in r²SCANh", "program": "our DFT code", "run_in": "r²SCANh", "as_run": ["Our DFT code calculated the vibrations at Γ by perturbation theory in r²SCANh, for the relaxed crystal. The force constants come from a coarser k-mesh than usual, and are corrected by the change that r²SCAN shows between the two."], "in_general": "The harmonic frequencies at the zone centre of the primitive cell are calculated in the ground state's own method and magnetic order, for a metal or an insulator. They leave out the longitudinal shift, anharmonicity and the rest of the zone, so they can't show that a crystal is stable. Against 15 or more crystals' measurements, r²SCAN's and HSE06's highest frequency was typically 2 or 3% off, more if soft. Our DFT code gives the force constants, or VASP the forces on displaced atoms, from which our own scripts take them. The scripts impose the crystal's symmetry and the acoustic sum rule, and find the modes."}, "notes": ["Our DFT code calculated the vibrations at Γ by perturbation theory in r²SCANh, for the relaxed crystal. The force constants come from a coarser k-mesh than usual, and are corrected by the change that r²SCAN shows between the two."], "structure": {"origin_choice": 2, "cell": {"a": 8.038}, "sites": [["Zn", "8a", 0.125, 0.125, 0.125], ["Co", "16d", 0.5, 0.5, 0.5], ["O", "32e", 0.2642, 0.2642, 0.2642]], "relaxed_in": "r²SCANh", "starting_structure": "a calculated one from the Materials Project"}, "values": {"lowest_optical_vibration_at_Γ_in_cm⁻¹": 190, "highest_vibration_at_Γ_without_the_longitudinal_shift_in_cm⁻¹": 748}, "notes_on_the_results": {"notes": ["Optical vibrations at Γ in cm⁻¹, each with the element that has the largest share of its kinetic energy: 190 (×3, 95% Zn), 208 (×3, 64% Zn), 252 (×3, 76% Co), 382 (×2, 98% Co), 404 (×3, 82% Co), 486 (×3, 100% O), 495 (100% Co), 521 (×2, 100% O), 545 (×3, 76% O), 546 (×2, 98% O), 553 (×3, 97% O), 588 (×3, 71% O), 656 (×3, 98% O), 688 (×3, 83% O), 720 (100% O), 748 (100% O). In a polar crystal these are the transverse frequencies.", "Each element's frequency in cm⁻¹, if one of its atoms moved in every primitive cell, all in step, with the other atoms held, as a root mean square over sites and directions: Zn 223, Co 393 and O 569. The root mean square of all the frequencies at Γ, with the three acoustic ones as zero, is 486 cm⁻¹."]}, "run_times": {"this_calculation": ["Our DFT code, r²SCANh DFPT Γ-point phonons with their ground state (14 atoms, 4×4×4 k-mesh): 8.1 min on 16 vCPUs (Intel Xeon).", "Our DFT code, r²SCAN DFPT Γ-point phonons with their ground state (14 atoms, 4×4×4 k-mesh): 27 s on 4 vCPUs (AMD EPYC).", "Our DFT code, r²SCAN DFPT Γ-point phonons with their ground state (14 atoms, 5×5×5 k-mesh): 21 s on 16 vCPUs (Intel Xeon).", "Together these used 2.3 vCPU-hours."]}}